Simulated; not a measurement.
{"formula": "YBiO4", "space_group": "P2/c", "property": "point defect", "of": {"defect": "W on Bi's site"}, "method": {"name": "DD-RSH-CAM supercell at one k-point, with the atoms held where r²SCAN left them after a search in PBEsol, and corrected for its size", "program": "VASP 6.6.1, with our DFT code for the band gap and the permittivities, and pydefect 0.10.1 for the correction", "known_error": "Seventeen donors' levels were 0.19 eV from measured ones on average, but the six deeper than 0.1 eV were 0.4 off and the worst 1.7."}, "notes": ["Charges from +1 to −1 were calculated, in a supercell of 72 atoms whose images lie 9.6 Å apart. There, at one mean-value k-point, away from Γ, VASP relaxed eleven defect structures with PBEsol, and then, with r²SCAN, the best at each charge that the defect held. A relaxation stops, often at its first step in the second functional, once it is predicted to gain under 4 meV more in the first or 8 meV in the second, and that gain is counted. One that runs out of steps may have up to 50 meV left. The size correction (after Kumagai and Oba) uses a static permittivity of 18 to 32 by axis.", "Only the nearest neighbours are listed, so longer bonds may be left out.", "Spin–orbit coupling is left out, though it is strong in the 5d shell of W, so any level or spin that involves that shell is less sure.", "The remaining notes are on the crystal's structure and ground state.", "The gap in r²SCAN is typically 20 to 30% too narrow, by our tests."], "caution": "Some of these results are doubtful; see the notes after them.", "values": {"host_band_gap_eV": 3.04, "stable_charges": [1, 0], "further_charges_may_be_stable": true, "transition_levels": [{"charges": "+1/0", "above_valence_band_eV": 3.03, "below_conduction_band_eV": 0.01, "kind": "shallow donor"}]}, "structure": {"cell": {"a": 5.251, "b": 5.509, "c": 5.469, "beta": 94.39}, "sites": [["Y", "2e", 0, 0.2341, 0.25], ["Bi", "2f", 0.5, 0.7147, 0.25], ["O", "4g", 0.2442, 0.0593, 0.5709], ["O", "4g", 0.2529, 0.4508, 0.9779]], "relaxed_in": "r²SCAN", "starting_structure": "a calculated one, made by putting other elements into a structure from the Materials Project or the Crystallography Open Database and relaxing it with the learned potential PET-OMat"}, "ground_state": {"method": "r²SCAN", "program": "our DFT code", "energy_above_hull_meV_per_atom": 0, "magnetic_order": "none"}, "notes_on_the_results": {"notes": ["VASP then ran DD-RSH-CAM on three of the defect's structures and on the perfect cell, with the atoms held. Those are the states that were stable in r²SCAN or might become so, with any other spin that lay lowest in PBEsol but that neither of the two could hold, and the hybrid hasn't tested any other charge. The valence-band top is the perfect cell's highest level, moved by r²SCAN's step from its k-point to the true top, and the gap of 3.0 eV is DD-RSH-CAM's by our DFT code. These values leave out spin–orbit coupling, which widens the ground state's gap by 0.03 eV. DD-RSH-CAM's share of exact exchange falls from 100% at short range to 18% at long range, which is the inverse of the crystal's electronic permittivity, and is half way between at 0.3 Å.", "As the Fermi level rises through the gap, the defect's charge goes from +1 to 0. (+1/0) is shallow: no deeper state of its electron was found, and a hydrogen-like model with a calculated band mass of 0.4 free-electron masses binds it by roughly 0.011 eV. No negative state was found to be stable in the gap (though the crossing (+1/−1) lies only 0.24 eV inside the conduction band).", "Counting from the valence-band top, the study from r²SCAN's energies, in HSE06's gap of 2.2 eV, has (+1/0) shallow, about 0.011 eV from the conduction-band bottom by a hydrogen-like model.", "At a charge of +1, it has 6 O at 1.81 to 2.31 Å, where Bi had 6 O at 2.03 to 2.39 Å.", "At a charge of −1, DD-RSH-CAM leaves a force of 0.9 eV/Å, net of any in the perfect cell, on an atom of a localised state that misses being stable by 0.50 eV, so that state might gain up to some tenths of an eV by relaxing.", "Where W has a partly filled d or f shell, its levels are less sure, since its structures and spins come from semilocal functionals, and a hybrid too can misplace such a shell. At a charge of −1 the extra electrons spread widely from each of the search's usual starting structures that settled in PBEsol, whose conduction band lies too low. So four distorted starting structures were relaxed again at a k-point where that band lies 0.30 eV higher. None gave a settled structure with those electrons localised in the gap. A DX centre isn't ruled out.", "A shallow level's depth isn't the hybrid's own, since the model takes its mass and permittivity from the study in r²SCAN. In our tests on nine oxides of Zn, Cd or main-group metals, DD-RSH-CAM's gap was always wider than the measured one, by 0.7 eV on average. So this gap may be too wide, and levels may lie nearer one edge or both than is given."]}, "run_times": {"this_property": ["Our DFT code, r²SCAN DFPT permittivity and Born charges with their ground state (12 atoms, 150 k-points, further k-points of its own for the field's response): 91 s on 16 vCPUs (AMD EPYC).", "Our DFT code, RPA@r²SCAN dielectric matrix at one q-point with its ground state (12 atoms, 4 k-points, 658 empty bands, 150 eV screening cutoff): 13 s on 16 vCPUs (AMD EPYC).", "Our DFT code, DD-RSH-CAM single point (12 atoms, 90 k-points): 66 s on 16 vCPUs (AMD EPYC).", "Our DFT code, DD-RSH-CAM's screened stand-in single point with band energies (12 atoms, 90 k-points, bands at 1 k-point): 71 s on 16 vCPUs (AMD EPYC).", "Our DFT code, r²SCAN single point (12 atoms, 60 k-points): 5 s on 4 vCPUs (Intel Xeon 6975P-C).", "Our DFT code, HSE06 single point with band energies (12 atoms, 90 k-points, bands at 1 k-point): 70 s on 16 vCPUs (AMD EPYC).", "Our DFT code, r²SCAN single point with band energies (12 atoms, 126 k-points, bands at 4 k-points): 10 s on 4 vCPUs (AMD EPYC).", "Our DFT code, r²SCAN DFPT Γ-point phonons, permittivity and Born charges with their ground state (12 atoms, 150 k-points, further k-points of its own for the field's response): 2.1 min on 16 vCPUs (AMD EPYC).", "pydefect, finite-size charge corrections, 18 runs: 2 to 5 s each on 4 vCPUs, summing to 47 s.", "Its runs, timed or not, include those on the perfect crystal, and the semilocal search for the defect's structures."]}}